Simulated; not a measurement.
{"formula": "CsRb3K2Bi2", "space_group": "P3m1", "property": "electric field gradients and quadrupole couplings", "method": {"name": "r²SCAN+rVV10", "program": "dft", "known_error": "In our tests on 74 crystals, 83 quadrupole couplings of various elements lay typically 10% from the measured ones, and within 25% four times in five, though small ones can be far off."}, "notes": ["The gradients are for atoms at rest. Vzz is the tensor's principal value of largest size. A coupling is the size of eQVzz/h, for the isotope's tabulated quadrupole moment Q (Stone, IAEA, INDC(NDS)-0833, 2021, and for Bi arXiv:2503.19488). A site's number counts its element's sites in the structure's order. The gradients are calculated with harder PAW data than usual, which can change the gradients at elements other than Bi by about a tenth.", "Spin–orbit coupling is left out, which can move the gradients at and beside Bi. In our tests it moved some heavy elements' by next to nothing, and Bi's in Bi₂Se₃ by over half.", "The remaining notes are on the crystal's structure and ground state.", "Without spin–orbit coupling, the gap in r²SCAN+rVV10 of a compound of Pb, Bi or Po can be far wider than the real one, as it is in PbTe and Bi₂Te₃.", "With spin–orbit coupling a gap in r²SCAN+rVV10 is usually too narrow, so it needn't be nearer the real one than the gap without."], "structure": {"cell": {"a": 6.244, "c": 11.581}, "sites": [["Cs", "1a", 0, 0, 0], ["Rb", "1a", 0, 0, 0.3314], ["Rb", "1b", "1/3", "2/3", 0.4973], ["Rb", "1b", "1/3", "2/3", 0.8295], ["K", "1c", "2/3", "1/3", 0.1719], ["K", "1c", "2/3", "1/3", 0.6565], ["Bi", "1a", 0, 0, 0.6601], ["Bi", "1b", "1/3", "2/3", 0.1685]], "relaxed_in": "r²SCAN+rVV10", "starting_structure": "a calculated one from the Open Quantum Materials Database"}, "values": {"sites": {"Cs": {"Vzz_1e21_V_per_m2": -3.63, "asymmetry": 0.0, "isotope": "133Cs", "quadrupole_coupling_size_MHz": 0.301, "highest_NQR_line_MHz": 0.065}, "Rb1": {"Vzz_1e21_V_per_m2": -2.07, "asymmetry": 0.0, "isotope": "87Rb", "quadrupole_coupling_size_MHz": 6.67, "highest_NQR_line_MHz": 3.33}, "Rb2": {"Vzz_1e21_V_per_m2": -2.14, "asymmetry": 0.0, "isotope": "87Rb", "quadrupole_coupling_size_MHz": 6.92, "highest_NQR_line_MHz": 3.46}, "Rb3": {"Vzz_1e21_V_per_m2": -2.14, "asymmetry": 0.0, "isotope": "87Rb", "quadrupole_coupling_size_MHz": 6.92, "highest_NQR_line_MHz": 3.46}, "K1": {"Vzz_1e21_V_per_m2": 3.5, "asymmetry": 0.0, "isotope": "39K", "quadrupole_coupling_size_MHz": 5.11, "highest_NQR_line_MHz": 2.56}, "K2": {"Vzz_1e21_V_per_m2": 3.44, "asymmetry": 0.0, "isotope": "39K", "quadrupole_coupling_size_MHz": 5.01, "highest_NQR_line_MHz": 2.51}, "Bi1": {"Vzz_1e21_V_per_m2": 1.31, "asymmetry": 0.0, "Vzz_axis": "along c (along its bonds to Cs and Rb)", "isotope": "209Bi", "quadrupole_coupling_size_MHz": 13.3, "highest_NQR_line_MHz": 2.22}, "Bi2": {"Vzz_1e21_V_per_m2": 9.92, "asymmetry": 0.0, "Vzz_axis": "along c (towards a neighbouring Rb)", "isotope": "209Bi", "quadrupole_coupling_size_MHz": 101, "highest_NQR_line_MHz": 16.9}}}, "ground_state": {"method": "r²SCAN+rVV10", "program": "dft", "energy_above_hull_meV_per_atom": 19, "magnetic_order": "none"}, "notes_on_the_results": {"notes": ["By Löwdin's projections, Bi1's p orbital along the axis of Vzz holds 1.51 electrons, and the two across it 1.55 each on average; Bi2's p orbital along the axis of Vzz holds 1.49 electrons, and the two across it 1.50 each on average. These counts move charge from anions to cations, so they compare only between sites with like neighbours, and to about 0.03 electron. In our tests an imbalance of under 0.2 electron followed the gradient poorly.", "The remaining notes are on the crystal's structure and ground state.", "Spin–orbit coupling takes the ground state's density of states at the Fermi level from 0.00 to 0.24 per eV per atom."]}, "run_times": {"this_property": ["r²SCAN+rVV10 single point with electric field gradients (8 atoms, 144 k-points, 800 eV cutoff): 2.0 min on 4 vCPUs (Intel Xeon).", "r²SCAN+rVV10 single point (8 atoms, 144 k-points): 47 s on 4 vCPUs (Intel Xeon).", "Together these used 11 vCPU-minutes."]}}